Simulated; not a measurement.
{"film": "amorphous sp²-bonded BN", "guest": "Li", "charge": "+1", "method": "Plane-wave PAW DFT in our DFT code, at Γ, in fixed periodic cells with one added atom of the guest. Many starts were proposed by a learned potential, and r²SCAN found every structure here, with a cutoff of 330 eV, coarse grids and a held total spin. Energies are single points at those structures, with a free spin and the program's search for lower electronic states, in r²SCAN, r²SCAN+rVV10 and PBEsol at 570 eV, and in HSE06 and DD-PBE0 at 510 eV. (The cutoffs are smooth, and the program's warnings quote their upper ends, 10% higher.) Another method may prefer another site, spin or path than r²SCAN's. DD-PBE0 is PBE0 with 1/ε∞ of exact exchange, here 0.27. A full shell with a wide gap was tested for a magnetic state only in r²SCAN. There is no spin–orbit coupling, and no thermal or zero-point term. A cell's highest filled and lowest empty Kohn–Sham levels are given where they lie at the guest, shifted for its images, which can put them outside the gap.", "cells": "The film is modelled by 5 periodic cells, with no surface, which were chosen from 12 for a low energy and a wide gap. Each was built from chosen groups, with no dangling bond, by Wooten, Winer and Weaire's bond switching on our own rough springs, at a chosen 2.1 g/cm³, so its chemistry is assumed, and a deposited film has more defects. The learned potential PET-MAD-S 1.6 then relaxed each, with or without a brief anneal, and kept whichever of 20 or more local disturbances lowered it, and r²SCAN+rVV10 relaxed it to zero stress. This record uses 3 of them.", "check_against_measurements": "This film and charge haven't been checked. In the method's main check, which it missed, singly charged ions' barriers in SiO₂ and As₂Se₃ were about a quarter too low. Six looser comparisons were from 56% too low to 31% too high, and four disputed or doubtful measurements were missed by factors of 2 to 9.", "known_errors": "Cells' barriers scatter by a median 21% of their mean. A missed chain leaves a barrier too high, and a missed site too low. Searched twice as hard from another seed, 11 barriers under 2.8 eV moved by a mean of 7% (37% at worst). Higher ones are usually too high: 11 moved by a mean of 12% (39% at worst), mostly downwards. The RPA, at r²SCAN's structures, differed from 113 full shells' barriers by a mean of 4%, and VASP's r²SCAN from 14 barriers by 1%. In cells four times as large, 9 barriers at charge +1 moved by a mean of 1.4%, and 3 other saddles weren't found again. Real films have rarer and deeper traps, and other defects, than a few small cells do.", "film_alone": {"atoms_in_a_cell": {"B": 66, "N": 66}, "density_g_per_cm3": 2.14, "r²SCAN_permittivity_at_Γ_as_a_median_of_three_cells": {"static": 5.74, "optical": 3.69}, "gap_at_Γ_eV": {"r²SCAN": 2.53, "r²SCAN+rVV10": 2.5, "PBEsol": 1.99, "HSE06": 3.39, "DD-PBE0": 4.33}, "flaws_summed_over_these_cells": {"B with 4 bonds": 2}}, "definitions": "A cell's barrier is the highest top on the lowest chain of hops found that takes the guest from its lowest site to a site at least 10 Å away, and counts from the lowest site. The search, in r²SCAN, pulled the guest from the low sites in many directions, ran elastic bands between some of them, converged the saddles that mattered, and relaxed to both sides of each. The other methods were run only at the first site and r²SCAN's one or two highest tops, so they can miss their own highest. It's that atom's own barrier, with no field and no other defect. The charge is the whole cell's, and the barrier has no correction for its images. The film's strain energy is that of its atoms as they stand, with the guest taken away, over the untouched film. Its lasting change compares the last site with the first, each emptied and relaxed. Two of the film's atoms count as bonded up to 0.33 Å over their covalent radii's sum, unless both are Si, Ge, B or P and they share two or more N, O or C neighbours. A bond is listed as broken or made only if their distance also changes by over 0.5 Å, and a metal's contacts with metals, Si or Ge aren't listed.", "this_charge's_mean_energy_over_the_stablest_at_mid-gap_eV": {"r²SCAN": 0.0, "HSE06": 0.0}, "mean_barrier_eV": {"r²SCAN": 1.42, "r²SCAN+rVV10": 1.4, "PBEsol": 1.27, "HSE06": 1.48, "DD-PBE0": 1.49}, "methods_spread_percent_of_r²SCAN's": 15, "methods_agree_on_the_cells'_order": false, "rates": {"about": "log₁₀ of the rate a second of such a move, from each method's mean barrier, with an assumed prefactor of 10¹³ a second, no field, and the film and the charge unchanged. An error of 0.2 eV is 1.5 powers of ten at 400 °C.", "100 °C": {"r²SCAN": -6.2, "r²SCAN+rVV10": -5.9, "PBEsol": -4.2, "HSE06": -7.0, "DD-PBE0": -7.1, "r²SCAN's_slowest_and_fastest_cells": [-7.0, -5.1]}, "400 °C": {"r²SCAN": 2.4, "r²SCAN+rVV10": 2.5, "PBEsol": 3.5, "HSE06": 1.9, "DD-PBE0": 1.8, "r²SCAN's_slowest_and_fastest_cells": [1.9, 3.0]}}, "by_cell": {"cell 1": {"search": "111 pulls and 8 bands met 45 sites and 19 converged saddles, in 6,222 force calls, of which the last 4,027 gained little or nothing.", "barrier_eV": {"r²SCAN": 1.34, "r²SCAN+rVV10": 1.29, "PBEsol": 1.28, "HSE06": 1.5, "DD-PBE0": 1.53, "RPA on r²SCAN's orbitals, at Γ only, with a screening cutoff of 400 eV": 1.33}, "r²SCAN": {"lowest_site": {"film's_bonds_changed": "none", "neighbours_Å": "N 2.01, N 2.10, N 2.22, N 2.38, N 2.40, B 2.51", "guest's_Bader_charge_e": 0.9, "cell's_moment_μB": 0, "film's_strain_energy_eV": 0.36, "atoms_within_3.6_Å_of_the_guest_xyz": "N -0.95 -0.33 1.74; N -0.09 2.04 -0.49; N -2.14 0.47 -0.35; N -0.15 -1.47 -1.87; N 0.18 -2.35 0.43; B -2.20 -0.16 0.95; B -1.58 1.87 -0.47; B -0.54 -1.84 1.62; B 1.12 -0.75 -2.12; B 0.62 1.87 -1.81; N 0.90 0.65 -2.55; B -0.23 -2.62 -0.95; B -1.09 -0.94 -2.85; B -0.56 -0.46 3.14; B -3.05 -0.04 -1.43; B 0.09 3.42 0.12; N 2.45 -1.21 -2.18; N 0.38 -1.64 3.17"}, "highest_top": {"distance_from_the_lowest_site_Å": 7.2, "film's_bonds_changed_since_then": {"broken": {"B–N": 2}, "made": {"B–N": 1}}, "neighbours_Å": "N 2.21, N 2.34, B 2.39, N 2.51, B 2.56", "guest's_Bader_charge_e": 0.92, "cell's_moment_μB": 0, "film's_strain_energy_eV": 0.26, "atoms_within_3.6_Å_of_the_guest_xyz": "N -1.09 -1.63 1.04; N 1.69 -0.35 1.58; B 0.81 0.67 2.14; B -1.35 -0.53 2.03; N -2.24 1.07 0.34; B 2.52 -0.04 0.40; B -2.41 0.27 -0.84; N 2.35 1.24 -0.20; N 0.93 2.06 1.67; N -0.40 0.22 2.81; B 1.78 2.34 0.51; B -2.20 -2.07 0.15; N -2.85 -1.12 -0.70; B -0.37 -2.73 1.71; B 1.70 -1.73 2.16; N -2.30 0.88 -2.13; B -3.25 0.45 1.25; N 3.45 -1.03 -0.15"}, "hops": [{"top_eV": 1.0, "neighbours_at_the_top_Å": "N 1.98, N 2.01, N 2.19, N 2.37, B 2.48, N 2.53", "next_site_eV": 0.45, "neighbours_there_Å": "N 2.00, N 2.06, N 2.11, N 2.24, B 2.41, N 2.55", "guest_moves_Å": 0.3, "film's_largest_move_Å": 0.9}, {"top_eV": 0.96, "neighbours_at_the_top_Å": "N 2.02, N 2.17, B 2.39", "next_site_eV": 0.03, "neighbours_there_Å": "N 2.01, N 2.05, N 2.12, N 2.22, N 2.23", "guest_moves_Å": 4.3, "film's_largest_move_Å": 0.1, "lesser_sites_passed": 1}, {"top_eV": 0.96, "neighbours_at_the_top_Å": "N 1.89, B 2.13, N 2.20, N 2.23, B 2.65", "next_site_eV": 0.72, "neighbours_there_Å": "N 2.02, N 2.11, N 2.20, N 2.27, B 2.40, B 2.41, N 2.50", "guest_moves_Å": 4.0, "film's_largest_move_Å": 0.1, "lesser_sites_passed": 1}, {"top_eV": 1.0, "neighbours_at_the_top_Å": "N 1.84, N 1.91, N 2.17, B 2.37, N 2.38", "next_site_eV": 0.81, "neighbours_there_Å": "N 1.98, N 2.07, N 2.18, N 2.41", "guest_moves_Å": 2.7, "film's_largest_move_Å": 0.1}, {"top_eV": 1.34, "neighbours_at_the_top_Å": "N 2.21, N 2.34, B 2.39, N 2.51, B 2.56", "next_site_eV": 1.08, "neighbours_there_Å": "N 2.08, N 2.09, B 2.32", "guest_moves_Å": 5.1, "film's_largest_move_Å": 0.2, "lesser_sites_passed": 1}, {"top_eV": 1.25, "neighbours_at_the_top_Å": "N 2.03", "next_site_eV": 0.48, "neighbours_there_Å": "N 2.14, N 2.16, N 2.20", "guest_moves_Å": 4.5, "film's_largest_move_Å": 0.2}], "film's_bonds_changed_at_the_end": {"broken": {"B–N": 2}, "made": {"B–N": 1}}, "lasting_change_in_the_film_eV": -0.05}}, "cell 2": {"search": "147 pulls and 6 bands met 46 sites and 17 converged saddles, in 7,800 force calls, of which the last 3,786 gained little or nothing.", "barrier_eV": {"r²SCAN": 1.46, "r²SCAN+rVV10": 1.44, "PBEsol": 1.13, "HSE06": 1.39, "DD-PBE0": 1.4}, "r²SCAN": {"lowest_site": {"film's_bonds_changed": {"broken": {"B–N": 2}, "made": {"B–N": 2}}, "neighbours_Å": "N 1.96, N 2.11, N 2.33, N 2.48, B 2.65", "guest's_Bader_charge_e": 0.9, "cell's_moment_μB": 0, "highest_filled_level": {"over_the_film's_valence_edge_eV": -0.3, "share_on_the_guest": 0.02}, "film's_strain_energy_eV": -1.64, "atoms_within_3.6_Å_of_the_guest_xyz": "N -1.47 1.19 -0.51; N 1.68 -0.50 1.17; N -0.46 0.04 2.29; B -1.93 1.34 0.77; N 0.78 -2.35 -0.22; B 0.98 -0.13 2.37; B 1.42 -2.00 1.00; B 1.11 -1.84 -1.55; N 0.20 -1.06 -2.43; B -1.08 -1.61 -2.11; B -1.24 2.30 -1.32; B -0.61 1.52 2.65; N -1.39 2.31 1.81; B -0.34 -3.27 -0.36; N 0.02 3.05 -1.32; B -1.04 -1.06 3.04; N -3.07 0.58 1.32; N -1.25 -2.87 -1.37; B 3.10 -0.56 1.36; N -2.46 -1.28 -2.23"}, "highest_top": {"distance_from_the_lowest_site_Å": 6.4, "film's_bonds_changed_since_then": {"made": {"B–N": 1}}, "neighbours_Å": "N 2.14, N 2.15, B 2.34, N 2.40, B 2.61", "guest's_Bader_charge_e": 0.91, "cell's_moment_μB": 0, "film's_strain_energy_eV": -1.63, "atoms_within_3.6_Å_of_the_guest_xyz": "N -1.64 -0.10 1.37; N 1.66 0.92 1.01; B 1.01 0.28 2.10; N 0.45 -1.08 2.10; B 1.86 0.05 -1.84; B -1.85 1.31 1.30; B 2.63 0.03 0.39; B -0.94 -0.76 2.45; N -2.15 1.72 -0.02; B -2.54 -0.89 0.59; B -2.47 0.79 -1.04; N 1.32 -1.30 -2.18; N 1.40 1.28 -2.37; N -1.88 1.05 -2.32; N 3.06 0.12 -1.00; N -3.20 -0.39 -0.58; B 0.45 -2.49 -2.23; N 0.41 1.17 3.14; B 0.68 -2.52 2.21; B -0.19 2.40 2.44; N 3.15 -1.05 1.13; B 2.07 2.41 1.50"}, "hops": [{"top_eV": 1.32, "neighbours_at_the_top_Å": "N 1.93, N 2.10, B 2.26, N 2.34, B 2.35, N 2.45, N 2.54", "next_site_eV": 0.73, "neighbours_there_Å": "N 2.07, N 2.11, N 2.22, N 2.22", "guest_moves_Å": 6.3, "film's_largest_move_Å": 1.4, "lesser_sites_passed": 2}, {"top_eV": 1.22, "neighbours_at_the_top_Å": "N 1.87, B 2.14, N 2.28", "next_site_eV": 0.83, "neighbours_there_Å": "N 2.03, N 2.29, N 2.31, N 2.34", "guest_moves_Å": 3.6, "film's_largest_move_Å": 0.4, "lesser_sites_passed": 1}, {"top_eV": 1.46, "neighbours_at_the_top_Å": "N 2.14, N 2.15, B 2.34, N 2.40, B 2.61", "next_site_eV": 0.83, "neighbours_there_Å": "N 1.98, N 2.02, N 2.03, B 2.70", "guest_moves_Å": 6.0, "film's_largest_move_Å": 0.3, "lesser_sites_passed": 1}, {"top_eV": 1.18, "neighbours_at_the_top_Å": "N 1.90, N 2.10, B 2.15, N 2.16", "next_site_eV": 0.73, "neighbours_there_Å": "N 2.07, N 2.11, N 2.22, N 2.22", "guest_moves_Å": 3.4, "film's_largest_move_Å": 0.2}, {"top_eV": 1.22, "neighbours_at_the_top_Å": "N 1.87, B 2.14, N 2.28", "next_site_eV": 0.96, "neighbours_there_Å": "N 1.96, N 2.02, B 2.19, B 2.20, N 2.20, N 2.22, N 2.34", "guest_moves_Å": 2.3, "film's_largest_move_Å": 0.2}], "film's_bonds_changed_at_the_end": {"made": {"B–N": 1}}, "lasting_change_in_the_film_eV": -0.02}}, "cell 3": {"search": "190 pulls and 14 bands met 51 sites and 13 converged saddles, in 8,183 force calls, of which the last 3,716 gained little or nothing.", "barrier_eV": {"r²SCAN": 1.48, "r²SCAN+rVV10": 1.47, "PBEsol": 1.39, "HSE06": 1.53, "DD-PBE0": 1.54}, "r²SCAN": {"lowest_site": {"film's_bonds_changed": {"broken": {"B–N": 3}, "made": {"B–N": 4}}, "neighbours_Å": "N 2.03, N 2.06, N 2.47", "guest's_Bader_charge_e": 0.92, "cell's_moment_μB": 0, "film's_strain_energy_eV": -0.59, "atoms_within_3.6_Å_of_the_guest_xyz": "N 0.86 -1.25 -1.34; N -1.23 -1.54 0.61; N 1.29 -1.80 1.11; B -0.10 -2.18 1.36; B 1.44 -2.12 -0.29; B 2.12 -0.65 -1.77; B -2.26 -0.99 1.56; B -1.81 -2.28 -0.63; N 1.69 2.10 -1.50; N 3.00 0.05 -0.78; B 0.04 -2.15 -2.25; B 2.79 1.46 -0.74; N -1.39 -2.12 -2.06; N -2.12 0.15 2.50; B 1.06 3.06 -0.63; N 1.34 3.01 0.84"}, "highest_top": {"distance_from_the_lowest_site_Å": 6.0, "film's_bonds_changed_since_then": "none", "neighbours_Å": "N 2.18, B 2.32", "guest's_Bader_charge_e": 0.94, "cell's_moment_μB": 0, "film's_strain_energy_eV": -0.61, "atoms_within_3.6_Å_of_the_guest_xyz": "N 1.97 0.93 -0.13; B 1.11 1.77 -1.01; B 2.56 -0.31 -0.73; N 0.93 1.33 -2.36; N 0.25 2.85 -0.54; N 1.98 -0.81 -2.01; N -1.50 0.78 -2.49; B 1.35 -2.13 -1.90; B -2.43 1.37 -1.56; N -0.67 2.66 1.69; N -1.06 0.61 2.99; B -1.96 2.32 1.14; N -2.25 2.40 -0.36; B 0.46 3.16 0.92; B 1.55 0.16 -2.95; B 2.81 1.48 1.05; N 0.02 -2.40 -2.46; B -0.33 1.55 -3.07; B -0.29 -0.52 3.45; B -1.13 3.19 -0.98"}, "hops": [{"top_eV": 1.48, "neighbours_at_the_top_Å": "N 2.18, B 2.32", "next_site_eV": 0.93, "neighbours_there_Å": "N 2.03, N 2.18, N 2.25, B 2.44, B 2.62", "guest_moves_Å": 7.8, "film's_largest_move_Å": 0.1, "lesser_sites_passed": 3}, {"top_eV": 1.35, "neighbours_at_the_top_Å": "N 1.92, N 1.98, B 2.13, N 2.13, B 2.17, B 2.20, N 2.21, B 2.33", "next_site_eV": 0.69, "neighbours_there_Å": "N 2.12, N 2.26, N 2.40, B 2.44, N 2.54, B 2.65", "guest_moves_Å": 4.5, "film's_largest_move_Å": 0.1}], "film's_bonds_changed_at_the_end": "none", "lasting_change_in_the_film_eV": 0.0}}}, "run_times": ["further relaxations at one charge, in r²SCAN at the searches' cutoff, in our DFT code, 3 runs (133 atoms): 1,531 to 1,974 s each on 8 vCPUs (AMD EPYC).", "a stretch of the search for hops, in r²SCAN at the searches' cutoff, in our DFT code, 8 runs (133 atoms): 216 to 7,566 s each on 8 vCPUs (AMD EPYC).", "bands that could complete a lower chain, in r²SCAN at the searches' cutoff, in our DFT code, 2 runs (133 atoms): 22 to 33 s each on one H100.", "single points in r²SCAN, with the search for lower states, in our DFT code, 11 runs (132 to 133 atoms): 73 to 266 s each on 8 vCPUs (AMD EPYC, Intel Xeon).", "single points in r²SCAN, then r²SCAN+rVV10, then PBEsol, with the search for lower states, in our DFT code, 9 runs (133 atoms): 62 to 119 s each on 8 vCPUs (AMD EPYC).", "single points in HSE06, then DD-PBE0, with the search for lower states, in our DFT code, 9 runs (133 atoms): 12 to 27 s each on one H200.", "relaxations of the film with the guest taken out, in r²SCAN at the searches' cutoff, in our DFT code, 3 runs (132 atoms): 210 to 476 s each on 4 vCPUs (AMD EPYC, Intel Xeon).", "single point with r²SCAN, then the RPA, in our DFT code, 3 runs (133 atoms): 33 to 37 s each on one H200."]}